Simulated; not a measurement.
{"formula": "K2FeNp3O12", "space_group": "P-1", "property": "magnetic ground state among collinear orders", "method": {"name": "r²SCAN+U (U = 2.5 eV on Fe and 1 eV on Np)", "program": "dft", "known_error": "On oxides and halides with a U in our tests, it told rightly whether a magnet has a net moment or is an antiferromagnet in 158 of 184, missed measured ordered moments by 0.3 μB on average, and gave an order to 10 of 11 that really have none."}, "notes": ["The moments are spins alone, and a site's is that within a sphere whose radius is about 0.4 of its atom's shortest bond.", "A label such as Np3 counts that element's sites, in the structure's order.", "The values with spin–orbit coupling rest on a further run, with no atom moved and the spins started along c. All the others leave it out. A small change in an actinide's spin doesn't show that the coupling matters little.", "The moments on neptunium are the spins alone, without the orbital moment, which opposes the spin and is usually as large or larger. The real moments on neptunium, and their order, may be quite different, or they may vanish.", "In our tests on oxides, the gap in r²SCAN with a U missed measured ones by 0.5 eV on average, and was about as often too wide as too narrow.", "With spin–orbit coupling a gap in r²SCAN+U is usually too narrow, so it needn't be nearer the real one than the gap without.", "With a U, an order of the d orbitals can distort a crystal far more than it really does."], "caution": "Some of these results are doubtful; see the notes after them.", "structure": {"cell": {"a": 7.402, "b": 7.444, "c": 7.447, "alpha": 64.08, "beta": 63.79, "gamma": 64.19}, "sites": [["K", "2i", 0.4876, 0.6866, 0.6861], ["Fe", "1a", 0, 0, 0], ["Np", "1b", 0, 0, 0.5], ["Np", "1c", 0, 0.5, 0], ["Np", "1d", 0.5, 0, 0], ["O", "2i", 0.0585, 0.0532, 0.6966], ["O", "2i", 0.0682, 0.6904, 0.0497], ["O", "2i", 0.0753, 0.6548, 0.7038], ["O", "2i", 0.3039, 0.9481, 0.935], ["O", "2i", 0.3099, 0.9363, 0.3397], ["O", "2i", 0.3341, 0.3103, 0.9481]], "relaxed_in": "r²SCAN+U (U = 2.5 eV on Fe and 1 eV on Np)", "starting_structure": "a calculated one from the Alexandria database"}, "values": {"magnetic_order": "ferromagnetic", "kind_of_order_is_decided_in_this_method": true, "net_moment_μB_per_formula_unit": 7.0, "magnetisation_T": 0.26, "site_moments_μB": {"Fe": 3.95, "Np3": 1.04, "Np1": 1.03, "Np2": 0.09, "O2": 0.04, "O5": -0.07, "O6": -0.05}, "with_spin_orbit": {"sizes_of_spin_moments_μB": {"Fe": 3.95, "Np": {"from": 0.09, "to": 0.97}}, "net_spin_moment_μB_per_formula_unit": 6.89}, "without_it_on_the_same_k_points": {"sizes_of_spin_moments_μB": {"Fe": 3.95, "Np": {"from": 0.09, "to": 1.04}}, "net_spin_moment_μB_per_formula_unit": 7.0}, "list_of_orders": [{"order": "parallel spins", "energy_meV_per_magnetic_atom": 0}, {"order": "spins opposed in none of the Fe–Np3 pairs at 3.70 Å, none of the Fe–Np1 pairs at 3.72 Å, none of the Np1–Np3 pairs at 3.92 Å and all of the Fe–Np1 pairs at 6.71 Å", "energy_meV_per_magnetic_atom": 2.4}, {"order": "spins opposed in none of the Fe–Np3 pairs at 3.70 Å, 1/4 of the Fe–Np1 pairs at 3.72 Å, 1/4 of the Np1–Np3 pairs at 3.92 Å and 1/4 of the Fe–Np1 pairs at 6.71 Å", "energy_meV_per_magnetic_atom": 5.4}, {"order": "spins opposed in all of the Fe–Np3 pairs at 3.70 Å, all of the Fe–Np1 pairs at 3.72 Å, none of the Np1–Np3 pairs at 3.92 Å and all of the Fe–Np1 pairs at 6.71 Å", "energy_meV_per_magnetic_atom": 41}]}, "ground_state": {"method": "r²SCAN+U", "program": "dft", "energy_above_hull_meV_per_atom": 83}, "notes_on_the_results": {"notes": ["By their coarse meshes of k-points, the list's energies can be several meV off.", "The crystal's relaxation began in space group R-3m with 18 atoms in the primitive cell, and didn't keep that symmetry.", "The pairs that O bridges at over 140° are Fe–O–Np at 3.70 Å (142°) and 3.72 Å (144°).", "This is the lowest state found from 17 collinear starts. The list's distances and energies, per magnetic atom, are from rougher runs with fewer k-points, on the structure relaxed from parallel spins. With the full k-points, and relaxed only where that promised a gain, the best other state lies 2.4 meV per magnetic atom higher. The list leaves out further states, from +10.5 up. The atoms that count as magnetic here are all of the Fe and 2/3 of the Np.", "The electrons with a U may settle in several states, and this is the lowest that a search found in this cell. The orbitals with a U have less symmetry than the starting structure, and the atoms were free to follow."]}}